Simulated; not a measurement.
{"material": "amorphous Ni₇₆P₂₄", "nominal_atomic_percent": {"Ni": 76.0, "P": 24.0}, "how_its_cells_were_made": "The learned potential PET-MAD-S 1.6 cooled 6 melts of about 100 atoms (starting temperature 1600 to 1800 K) at 17 to 20 K/ps, with its pressure corrected to DFT's, to 45% of their starting temperature, and then to 300 K in a few ps. VASP, in r²SCAN at one k-point, with collinear spin from a ferromagnetic start, then relaxed each glass's atoms and volume at 0 K. So fast a quench leaves more disorder than a real glass has, and the composition may really crystallise or unmix.", "cell": "Number 2 of 6. One cell's values scatter about the glass's.", "atoms_in_the_cell": {"Ni": 76, "P": 24}, "structure": {"method": "A learned potential's quench, relaxed in r²SCAN by VASP.", "cubic_cell_side_angstrom": 10.262, "positions_angstrom": {"Ni": [[6.94, 2.78, 0.02], [4.6, 9.83, 8.66], [8.78, 7.2, 8.81], [6.54, 0.33, 6.91], [1.25, 4.18, 6.64], [7.4, 4.58, 5.33], [8.08, 3.43, 3.18], [1.74, 0.94, 3.0], [4.93, 3.76, 4.73], [6.61, 1.95, 4.73], [4.37, 5.99, 1.14], [2.93, 8.29, 7.52], [6.99, 8.99, 8.79], [4.67, 1.84, 3.09], [5.02, 8.63, 0.58], [1.42, 2.16, 0.85], [0.44, 0.89, 9.17], [8.65, 9.23, 2.51], [0.92, 7.21, 0.9], [5.67, 8.51, 6.38], [9.77, 2.54, 7.23], [2.07, 5.83, 2.49], [2.71, 3.43, 2.83], [6.49, 7.32, 2.33], [0.36, 7.43, 7.0], [3.34, 0.19, 6.53], [8.82, 0.49, 6.29], [3.75, 9.76, 2.72], [0.7, 9.47, 1.48], [9.32, 2.9, 0.82], [5.32, 0.97, 0.65], [4.34, 6.41, 6.5], [2.14, 5.2, 10.24], [0.47, 6.58, 4.67], [3.11, 7.44, 9.72], [5.19, 3.36, 8.63], [6.84, 6.42, 7.08], [3.65, 4.0, 6.78], [8.18, 1.09, 8.78], [2.76, 5.17, 4.83], [3.07, 1.91, 4.95], [4.07, 7.27, 3.15], [2.01, 2.05, 7.42], [9.12, 9.37, 10.19], [6.24, 9.92, 2.54], [7.89, 0.8, 1.06], [3.92, 3.53, 0.61], [5.02, 0.21, 4.86], [7.37, 9.59, 4.72], [0.93, 8.71, 9.12], [5.81, 6.29, 4.54], [8.27, 8.34, 6.53], [4.55, 5.66, 8.87], [4.93, 1.98, 6.58], [2.79, 9.9, 0.32], [3.48, 1.68, 9.39], [2.3, 5.88, 7.86], [9.62, 5.11, 7.76], [0.85, 9.98, 6.87], [0.77, 3.42, 9.13], [8.31, 7.23, 4.17], [7.36, 4.85, 8.82], [7.68, 5.01, 1.12], [0.17, 2.9, 3.04], [1.8, 8.32, 3.41], [9.68, 5.47, 2.67], [5.78, 3.95, 2.26], [9.73, 5.22, 0.0], [8.7, 7.21, 1.08], [0.51, 1.53, 5.18], [3.55, 8.51, 5.12], [7.24, 2.84, 7.18], [10.02, 9.22, 4.68], [6.49, 6.84, 9.95], [9.78, 4.32, 5.0], [8.71, 1.08, 3.65]], "P": [[5.75, 4.53, 6.75], [1.53, 3.38, 4.69], [2.22, 6.97, 5.89], [1.93, 10.06, 4.85], [5.94, 1.31, 8.76], [10.07, 7.68, 2.83], [7.41, 5.47, 3.21], [8.89, 6.24, 6.07], [2.36, 0.04, 8.45], [9.96, 1.02, 1.84], [5.8, 4.7, 0.13], [0.86, 4.26, 1.46], [8.8, 3.27, 9.0], [2.94, 8.03, 1.5], [2.9, 3.74, 8.75], [9.27, 9.49, 8.06], [3.34, 1.44, 1.48], [7.18, 8.82, 0.79], [8.6, 2.54, 5.36], [5.09, 7.71, 8.38], [5.63, 8.47, 4.11], [4.17, 5.11, 3.16], [0.66, 6.54, 9.06], [6.7, 1.88, 2.45]]}}, "density": {"method": "The volume that VASP's r²SCAN gave after the learned potential's quench.", "known_error": "Against 31 measured amorphous metals it was 3% high on average, and its root-mean-square error in a change was 9%.", "g_per_cm3": 8.0}}